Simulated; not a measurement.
{"formula": "Li2TiGeO5", "space_group": "P4/nmm", "property": "relaxed structure and ground state", "method": {"name": "revPBE", "program": "dft", "in_general": "The crystal is relaxed with density functional theory in a plane-wave PAW code, using revPBE, a GGA functional, with spin. DFT starts from a learned potential's guess (PET-MAD or PET-OMat) where that lies near the starting structure, and from the starting structure too where the guess goes far. A few collinear magnetic orders are tried wherever a moment survives, and the relaxation keeps the starting symmetry unless such an order lowers it. All this is at 0 K, for perfectly ordered crystals, without zero-point energy, spin–orbit coupling, a Hubbard U or long-range dispersion forces."}, "values": {"volume_Å3_per_atom": 11.52, "density_g_per_cm3": 3.43, "formation_energy_eV_per_atom": -2.2, "band_gap_eV": 3.53, "least_direct_gap_eV": 3.74, "magnetic_order": "none"}, "structure": {"origin_choice": 2, "cell": {"a": 6.685, "c": 4.64}, "sites": [["Li", "4d", 0, 0, 0], ["Ti", "2c", 0.25, 0.25, 0.3986], ["Ge", "2b", 0.75, 0.25, 0.5], ["O", "2c", 0.25, 0.25, 0.7662], ["O", "8i", 0.25, 0.5364, 0.2704]], "relaxed_in": "revPBE", "starting_structure": "a calculated one from the Materials Project", "before_relaxation": {"space_group": "P4/nmm", "origin_choice": 2, "cell": {"a": 6.659, "c": 4.553}, "sites": [["Li", "4d", 0, 0, 0], ["Ti", "2c", 0.25, 0.25, 0.3956], ["Ge", "2b", 0.75, 0.25, 0.5], ["O", "2c", 0.25, 0.25, 0.7726], ["O", "8i", 0.25, 0.5364, 0.2685]]}}, "notes_on_the_results": {"notes": ["Relaxed Li₂TiGeO₅: space group P4/nmm, 18 atoms in the primitive cell, 11.52 Å³ per atom, 3.43 g/cm³", "Neighbours: Li has 6 O (4 at 2.10 and 2 at 2.60 Å) [LiO₆ octahedron, uneven bonds, angles 79 to 101°]. Ti has 5 O (1 at 1.71 and 4 at 2.00 Å) [TiO₅ square pyramid]. Ge has 4 O at 1.78 Å [GeO₄ tetrahedron]. O1 has 1 Ti at 1.71 Å and 4 Li at 2.60 Å. O2 has 1 Ge at 1.78 Å, 1 Ti at 2.00 Å and 2 Li at 2.10 Å. The shortest Li–Ti distance is 3.00 Å, Li–Ge 3.31 Å, Li–Li 3.34 Å and Ti–Ge 3.38 Å.", "Formation energy: −2.200 eV per atom, from bcc Li (space group Im-3m), hcp Ti (space group P6_3/mmc), Ge (space group Fd-3m) and O₂ molecules.", "Magnetism: no moments survive from a start with parallel spins.", "Band gap (revPBE): 3.53 eV, indirect, from Γ to M. The least direct gap is 3.74 eV, at Γ."]}, "run_times": {"this_calculation": ["revPBE single point, 2 runs (18 atoms): 11 s (180 k-points) and 12 s (48 k-points, spin-polarised) on 4 vCPUs (Intel Xeon).", "revPBE relaxation (18 atoms, 48 k-points, 7 steps): 15 s on 4 vCPUs (Intel Xeon).", "revPBE single point with band energies, 2 runs (18 atoms, 48 k-points): 7 s (bands at 11 k-points) and 11 s (bands at 54 k-points) on 4 vCPUs (Intel Xeon).", "Together these used 3.7 vCPU-minutes."]}}